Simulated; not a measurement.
{"property": "adsorption energy", "adsorbate": "HCl", "adsorbate_name": "hydrogen chloride", "adsorbate_formula": "HCl", "surface": "θ-TaN(0001), with a full layer of NH in the places of the next N", "series": ["Adsorption of the hydrides of Si, P, S and Cl on θ-TaN(0001), with a full layer of NH in the places of the next N, changing the element", "Adsorption of the hydrogen halides on θ-TaN(0001), with a full layer of NH in the places of the next N, changing the halogen", "Adsorption of chlorinating gases on θ-TaN(0001), with a full layer of NH in the places of the next N, changing the gas", "Adsorption of HCl on NHx-ended nitrides, changing the nitride"], "definition": "The energy of the slab with one adsorbate, less those of the relaxed clean slab and the free adsorbate, so that a negative one means binding. It has no zero-point, thermal or spin–orbit term.", "method": "Plane-wave PAW DFT in our DFT code, with a dipole correction and Gaussian smearing of 0.2 eV, extrapolated to none. r²SCAN+rVV10 relaxed the slabs at a cutoff of 570 eV with a shifted 2×2 mesh, and their energies are single points with a shifted 3×3 mesh. rev-vdW-DF2 and vdW-DF2 each relaxed the lowest structure and its references again, with no search of its own (so a looser form may be lower in it) and with the slab scaled to its own lattice, at 510 eV (570 for vdW-DF2). VASP 6.6.1 repeated the main single points at 600 eV, from two starts of the spins and with a free moment. Its slabs had real-space projectors, and each of their starts began with a rough run in RPBE. The free adsorbate is in a box, at Γ with 0.01 eV of smearing. Our DFT code's cutoffs are the middle of a smooth edge, and its single points have its search for lower electronic states. The slab's runs have no spin.", "slab": "The slab was cut from the bulk crystal, with 7 atomic layers, and Ta outermost on both sides. The lowest 3 are held at the bulk's places. Its cell has 48 Ta, 48 N and 12 H, and one adsorbate on one side, which is 1.12 per nm².", "search": "The learned potential PET-MAD with D3 and another learned potential proposed poses from 208 starts and 24 further moves. DFT took a few steps in 12 trials, and went on to relax 5. The search was for the whole molecule, and didn't look for its reactions, whose products may lie much lower. Starts were put in contact, so a barrier may lie between the gas and a structure here.", "known_errors": "This sort of face wasn't checked against measurements. On others r²SCAN+rVV10 mostly bound small adsorbates too strongly, with mean errors of 23% for atoms, radicals and CO on bare metals, 31% for other molecules there and 41% on bare conducting compounds. Against the RPA on its own structures, on Cu, Ru, Mo and TiN, r²SCAN+rVV10 bound molecules more strongly by 0.42 eV on average (44%, in 38 cases), and atoms and radicals by 0.45 eV (12%, in 17). rev-vdW-DF2 did so by 21% and 13%. In 70 random cases, two searches that were at least as thorough as this one differed by over 0.05 eV in five (by up to 1.2 eV, or about 50%), and in a sixth only one of them found a minimum with the molecule whole. So a lower structure is missed in a few per cent or more. In 25 cases, 1.3 to 2 times the area moved the energy by 0.02 eV on average (1%), and 0.19 at most. On ten metallic faces two more held layers moved CO's and O's energies by 0.06 eV on average (2%), and by 0.13 at most.", "notes": ["θ-TaN has the structure of WC, and isn't the usual hexagonal phase, ε. Barrier films are mostly cubic or amorphous. The full, ordered layer is an idealised ending."], "doubts": ["Some of these results are doubtful; see the notes after them."], "adsorption_energy_eV": {"r²SCAN+rVV10": -0.4, "rev-vdW-DF2": -0.34, "vdW-DF2": -0.27, "r²SCAN+rVV10 in VASP": null}, "why_null": {"r²SCAN+rVV10 in VASP": "VASP's clean slab ended magnetic, and so in another state."}, "agreement": "The 3 functionals agree on the sign. They span 0.13 eV, or 32% of r²SCAN+rVV10's value.", "lower_product_from_another_start": {"about": "So in r²SCAN+rVV10 the whole adsorbate is at best metastable. The barrier to this wasn't calculated and may be high, and other products may lie lower.", "binding": "It is split into Cl (with no bond to the surface) and H (bonded to the surface's N). Within the adsorbate 1 Cl–H bond opened. Within the slab 1 Ta–H bond formed.", "energy_from_the_same_zero_eV": {"r²SCAN+rVV10": -0.56, "rev-vdW-DF2": -0.45, "vdW-DF2": -0.24}}, "in_r²SCAN+rVV10": {"geometry": {"about": "A bond here is a distance within 0.4 Å of the sum of two covalent radii, or 0.3 Å with H.", "binding": "No atom of it is within bonding distance of the surface. It donates 1 hydrogen bond.", "hydrogen_bonds_ang": [{"adsorbate Cl–H···N": 2.32}], "height_of_its_lowest_Cl_over_the_outermost_N_ang": 2.89, "its_most_changed_bonds_free_and_adsorbed_ang": {"Cl–H": [[1.278, 1.317]]}, "largest_move_in_the_slab_but_for_H_ang": {"Ta": 0.03}, "shortest_distance_to_its_periodic_images_ang": 10.15}, "parts_of_the_energy_eV": {"straining_the_slab": 0.06, "straining_the_adsorbate": 0.02, "joining_the_two_in_those_shapes": -0.48}, "rVV10's_term_within_the_whole_eV": -0.14, "bader_charges_e": {"net_on_the_adsorbate's_atoms": -0.06, "at_its_closest_bonds_before_and_after": {"adsorbate H": [0.29, 0.35], "surface N (which had bonds to 1 H and 3 Ta)": [-1.43, -1.44]}}, "dipole_of_the_free_adsorbate_debye": 1.12, "work_function_clean_and_covered_eV": [2.97, 3.65], "d_band_centre_of_the_clean_site_from_the_fermi_level_eV": {"Ta": 2.13}, "vibrations": {"about": "Harmonic and unscaled. The slab is fixed. Modes against the surface are rough, and those under 100 cm⁻¹ aren't listed.", "free_per_cm": [2974], "adsorbed_per_cm": [2463, 481, 477, 104], "change_of_zero_point_energy_on_adsorption_eV": 0.04}, "other_relaxed_structures": [{"binding": "No atom of it is within bonding distance of the surface. It donates 1 hydrogen bond.", "energy_from_the_same_zero_eV": -0.36}, {"binding": "No atom of it is within bonding distance of the surface, and it has no ordinary hydrogen bond.", "energy_from_the_same_zero_eV": -0.16}], "structure": {"about": "In Å, from the slab's nearest atom, with z along the outward normal.", "cell_ang": [[10.15, 0.0, 0.0], [-5.075, 8.79, 0.0], [0.0, 0.0, 28.0]], "adsorbate": ["Cl 1.88 0.00 1.89", "H 1.88 0.01 0.57"], "nearest_atoms_of_the_slab": ["H 0.00 0.00 0.00", "H 2.82 1.63 0.00", "H 2.82 -1.63 0.00", "N 2.74 1.48 -1.00", "N 0.16 0.00 -1.00", "N 2.74 -1.49 -1.00", "Ta 1.88 -0.01 -2.21", "H 0.19 2.93 0.00", "H 0.19 -2.93 0.00", "H 5.27 0.00 0.00", "N 0.18 2.93 -1.01", "N 5.27 0.00 -1.01", "N 0.18 -2.94 -1.01"]}}, "as_the_other_functionals_relaxed_it": {"rev-vdW-DF2": {"lattice_longer_by_percent": 0.3, "distance_from_its_H_to_Ta_ang": 2.79}, "vdW-DF2": {"lattice_longer_by_percent": 2.7, "binding": "No atom of it is within bonding distance of the surface, and it has no ordinary hydrogen bond.", "distance_from_its_H_to_Ta_ang": 3.08}}, "orbital_levels_from_the_vacuum_eV": {"about": "An empty level within 1.2 eV of the vacuum is left out.", "r²SCAN+rVV10": {"free_adsorbate": {"highest_filled": -8.34}}}, "notes_on_the_results": {"doubts": ["In VASP, the slab with the adsorbate may be in another magnetic state, with a net 3.1 μB against our DFT code's 0.0.", "In VASP, the clean slab may be in another magnetic state, with a net 3.5 μB against our DFT code's 0.0."]}, "runs_below": "They are those on the slab with its adsorbate, and any that ran out of memory. The references' had like inputs, and are left out with their warnings. The first steps were stopped after six on purpose, which our DFT code can call a failure.", "run_times": ["relaxations with a learned potential, and not DFT (110 atoms): 17 s on one shared H100.", "search for poses with the learned potential PET-MAD-S 1.6.0 and D3 (110 atoms): 754 s on 16 vCPUs (AMD EPYC).", "r²SCAN+rVV10 first steps from several poses in our DFT code, 4 runs (110 atoms): 458 to 1,286 s each on 8 vCPUs (AMD EPYC).", "r²SCAN+rVV10 relaxation in our DFT code, 2 runs (110 atoms): 169 to 338 s each on 8 vCPUs (AMD EPYC).", "r²SCAN+rVV10 forces at displaced structures, for vibrations, in our DFT code (110 atoms): 1,557 s on 8 vCPUs (AMD EPYC).", "run in our DFT code that needed more memory, 2 runs: 871 to 1,082 s each on 8 vCPUs (AMD EPYC).", "r²SCAN+rVV10 single point in our DFT code (110 atoms): 441 s on 16 vCPUs (AMD EPYC).", "r²SCAN+rVV10 single point in our DFT code, 3 runs (110 atoms): 694 to 893 s each on 8 vCPUs (AMD EPYC).", "rev-vdW-DF2 relaxation in our DFT code, 2 runs (110 atoms): 180 to 203 s each on 8 vCPUs (AMD EPYC).", "rev-vdW-DF2 single point in our DFT code, 2 runs (110 atoms): 203 to 228 s each on 8 vCPUs (AMD EPYC).", "vdW-DF2 relaxation in our DFT code, 2 runs (110 atoms): 308 to 353 s each on 8 vCPUs (AMD EPYC).", "vdW-DF2 single point in our DFT code, 2 runs (110 atoms): 241 to 273 s each on 8 vCPUs (AMD EPYC)."]}